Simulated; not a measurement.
{"formula": "Ir2AuBe3", "space_group": "P4/mmm", "property": "Mössbauer parameters", "of": {"nucleus": "193Ir"}, "method": {"name": "r²SCAN", "program": "dft", "known_error": "These runs use's own PAW data, which differ from the ground state's."}, "notes": ["Spin–orbit coupling is left out, which can move the gradients at and beside Ir and Au. In our tests it moved some heavy elements' by next to nothing, and Bi's in Bi₂Se₃ by over half."], "values": {"sites": {"Ir": {"isomer_shift_mm_per_s": -0.14, "quadrupole_splitting_mm_per_s": 1.03, "Vzz_1e21_V_per_m2": 6.71, "asymmetry": 0, "Vzz_axis": "along c"}}}, "structure": {"cell": {"a": 2.859, "c": 8.417}, "sites": [["Ir", "2g", 0, 0, 0.3355], ["Au", "1a", 0, 0, 0], ["Be", "1d", 0.5, 0.5, 0.5], ["Be", "2h", 0.5, 0.5, 0.2011]], "relaxed_in": "r²SCAN", "starting_structure": "a calculated one from the Alexandria database"}, "ground_state": {"method": "r²SCAN", "program": "dft", "energy_above_hull_meV_per_atom": 0, "magnetic_order": "none"}, "notes_on_the_results": {"notes": ["The parameters are for atoms at rest. Velocities are for the γ ray of 73 keV. The splitting has the sign of eQVzz, for the ground level's tabulated quadrupole moment Q of +751 mb (Stone, IAEA, INDC(NDS)-0833, 2021).", "By Löwdin's projections in the DFT code, Ir's d orbitals hold 7.97 electrons, and dxy + dx²−y² − (dxz + dyz)/2 − dz² is −0.07, with z along the axis of Vzz. These counts move charge from anions to cations, so they compare only between sites with like neighbours, and to about 0.03 electron. A positive imbalance makes Vzz more positive, but uneven p orbitals, which aren't counted, often outweigh it.", "The isomer shift is against Ir metal, from the density at the nucleus by a straight line that is fitted to the measured shifts of 7 sites. So few sites make the known error itself unsure, and five of them are complex ions, which we calculated in salts of our own choice."]}, "run_times": {"this_property": ["r²SCAN single point with electric field gradients (6 atoms, 5,488 k-points): 36 s on 4 vCPUs (Intel Xeon).", "r²SCAN single point with electric field gradients on a coarser k-mesh as a check (6 atoms, 2,560 k-points): 13 s on 4 vCPUs (Intel Xeon).", "r²SCAN single point (6 atoms, 1,152 k-points): 21 s on 4 vCPUs (Intel Xeon).", "Together these used 4.7 vCPU-minutes."]}}